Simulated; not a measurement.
{"title": "Selective deposition: binding and first reactions of HfCp₂Me₂ [bis(cyclopentadienyl)dimethylhafnium] on a disordered RuO₂ layer on Ru(0001), with 3.8 OH per nm² (a model of ruthenium's native oxide)", "notation": "A star marks what is bound to the surface. Cp is cyclopentadienyl and Me is methyl.", "series": [{"series": "Selective deposition: HfCp₂Me₂ [bis(cyclopentadienyl)dimethylhafnium] on each surface", "what_changes": "the surface"}, {"series": "Selective deposition: each precursor on a disordered RuO₂ layer on Ru(0001), with 3.8 OH per nm² (a model of ruthenium's native oxide)", "what_changes": "the precursor"}], "method": {"slab": "The slab has 3 atomic layers of the metal, of which the lowest is held at the bulk's places, under 16 formula units of RuO₂ that a learned potential cooled from 1400 K. r²SCAN+rVV10 chose the places of three split water molecules, and then relaxed shaken forms and the potential's annealed ones, until 60 further shakes gained under 0.02 eV. For this record DFT relaxed all but the 25 held atoms of the slab's 132 (Ru₉₁H₆O₃₅), in a periodic cell of 13.49 by 13.49 Å at 120° (1.57 nm²) that is 30 Å high.", "dft": "Plane-wave PAW DFT, with a cutoff of 540 eV (around which the plane waves fade out), the single k-point (0.25, 0.25), Gaussian smearing of 0.2 eV and a dipole correction. Each gas is one molecule in a box, at the same cutoff. Structures were converged on r²SCAN+rVV10's own forces, to 0.03 eV/Å unless a doubt says otherwise, by our optimiser, in which a learned potential only chooses the next point. Each energy is then a single point with a search for lower electronic states, magnetic ones included. The values in optB88-vdW, rev-vdW-DF2 and RPBE are such single points on r²SCAN+rVV10's structures, and not those methods' own minima or saddles. RPBE has no dispersion term, so can put a state that dispersion binds, as it does a large adsorbed molecule, far too high.", "search_for_poses": "Poses of the whole molecule were proposed by the learned potential PET-MAD-S 1.6.0, the learned potential PET-OMat-S 1.0.0 and another learned potential, from 320 starts and by brief heating. DFT relaxed 7 of the lowest. The bound state is the lowest that stayed whole, of those and of the reactions' own starts, and a lower one may exist.", "search_for_reactions": "The sorts of reaction were chosen by rule, from the molecule's groups and the face's sites. Each was searched with the potential PET-MAD (PET-MAD-S 1.6, learned from r²SCAN without spin), with D3(BJ) added, from many docked starts at a few sites of each kind and from the lowest poses, by climbing from half-made bonds and by driving them. DFT followed the likeliest paths of the likeliest sorts, going by their tops and by how firmly their products are held. A product is its own path's, where one was joined, and a lower one may lie at another site. A saddle has a negative curvature in DFT, and was followed down on both sides. No barrier was searched for between the gas, the bound state and a path's own start. A lower path, or another reaction altogether, may exist.", "warnings": "The optimiser's points go through the program's interface for dynamics, which can warn of a trajectory's energy whenever the search jumps to an unrelated structure. A real change of electronic state at a given structure shows against its single point, and is then listed as a doubt.", "states": "All of these are r²SCAN+rVV10's, unless a key names another method. An atom's number is its place in the cell, and a bonded neighbour is any atom within about 1.3 times the sum of the covalent radii, which at a saddle can be a mere contact. Energies count from the surface before the step, with any arriving gas far away. An imaginary wavenumber is from DFT's curvature along a direction that the optimiser's model gave, so its size is a lower limit. Atoms' moments are Hirshfeld's. Where a molecule has no bound empty level, its LUMO is a state of its box. A d band's centre is taken from 10 eV below the Fermi level to 5 eV above. The dipole is the whole cell's, and is positive where its positive end is on top. Positions are those of the molecule and the atoms that hold it, with the vacuum along +z."}, "known_errors": ["This method's transition states missed our check against measurements: r²SCAN+rVV10 put 18 of 19, mostly of small molecules on silicon and metals, lower against the gas than experiments do, and was off by 0.38 eV on average (76% of their mean size, or 3.7 decades in a rate at 250 °C), and rev-vdW-DF2 by 0.30 eV (59%). A second check judged r²SCAN+rVV10's mean errors by pass marks that we fixed beforehand. Its measurements are mostly of small molecules, and its desorptions mostly of weakly bound ones, near 200 K. The 55 free-energy barriers to desorption from metals were 22% off, mostly too high, which passes, but is no better than guessing one value for all (rev-vdW-DF2 was 30% off, mostly too low, and misses). Without Au and Ag r²SCAN+rVV10's error is 32%, which would miss. The 31 on bare oxides and graphite were 18% off, which passes (rev-vdW-DF2 was 29% off, and misses). The 20 prefactors of desorption were 1.5 decades off, mostly too high, which only just passes, but is no better than guessing one value for all. The 16 free-energy barriers to a first reaction on metals were 26% off, mostly too low, which misses (rev-vdW-DF2 was 26% off, mostly too low, and misses). The 14 free-energy barriers to a layer's decomposition on metals were 51% off, mostly too high, which misses, and is no better than guessing one value for all (rev-vdW-DF2 was 50% off, and misses). The worst was four times too high, in a perfect layer that left its fragments no free site, and 3 more layers gave no value. The 10 chances that a precursor reacts at a collision were 4.2 decades off, too high in 8, which misses, and is no better than guessing one value for all (rev-vdW-DF2 was 4.0 decades off, too high in 8, and misses). About half of those references are our estimates from the dose that saturates a face, whereas the calculation is for its best site. The 12 chances that H₂ or CH₄ reacts at a collision with a metal were 1.6 decades off, too high in 12, which passes (rev-vdW-DF2 was 1.0 decades off, too high in 10, and passes). The 43 full layers' densities were 27% off, which misses. On metals the outcome was right for 42 of 43 molecules that react on heating, and 18 of 27 that leave whole, which misses. Another 5 of its slowest cases hadn't ended. No rate was checked for a precursor of Mo, Ru or Hf, on a native oxide, or for any precursor on a layer.", "In r²SCAN+rVV10, 39 bound states moved by 0.02 eV on average (1% of the binding), and by 0.2 eV at most. The tops of 34 fastest reactions moved by 0.11 eV (11% of the barrier): four were lower by 0.1 to 0.5 eV, and three were higher, the worst by 0.8 and 1.2 eV. Once a slower reaction's top fell by 0.5 eV, which made it the fastest. Both searches share their potentials and their rules for sites, so they can miss the same path.", "Outside the rates, energies are electronic ones, extrapolated to no smearing, with no zero-point, thermal or entropy terms and no spin–orbit coupling. They hold for this slab and coverage, and the slab's size wasn't varied for this case.", "The face is one ideal slab, without steps, defects or impurities other than any that its description names, and it carries one such molecule in each cell.", "These are calculated steps on ideal slabs, and no forecast of whether or where a film grows, even where the methods agree. A rule that we built on such steps called 22 of 50 published cases of selective deposition rightly (44%), where always saying “no selectivity” gets 25."], "doubts": ["Some of these results are doubtful; see the notes after them."], "binding": {"value": {"quantity": "adsorption energy, which is negative where it binds. With its sign turned it's the barrier to desorption, if none lies in the way of adsorption", "eV": {"r²SCAN+rVV10": -1.7, "optB88-vdW": -1.61, "rev-vdW-DF2": -1.3, "RPBE": 0.42}, "agreement": "The slab's 3 methods with dispersion agree on the sign, and span 0.40 eV, or 24% of r²SCAN+rVV10's value. RPBE, without dispersion, has the opposite sign to r²SCAN+rVV10."}, "relaxed_poses_above_the_lowest_in_r²SCAN+rVV10_eV": "0.00 (it reacted), 0.24 (it reacted), 0.25 (it reacted), 0.39 (it reacted), 1.21, 1.26, 1.72 (it reacted). These are the relaxations' own energies, before any search for a lower magnetic state.", "held_by": "1 bond between its C and the face's Ru", "shortest_distances_Å": {"its C to the face's Ru": 2.11}, "its_most_stretched_bond": "Hf–C, by 9%", "states": {"the surface alone": {"bader_charges_e": {"Ru88": 1.38}, "moments_muB": {"cell": -3.83, "Ru88": -0.72}, "work_function_eV": 5.54, "d_band_centres_from_the_fermi_level_eV": {"Ru88": -1.61}, "cell's_moment_by_method_muB": {"r²SCAN+rVV10": 3.8, "rev-vdW-DF2": 0.0, "optB88-vdW": 0.0, "RPBE": 0.4}, "dipole_e_Å": -0.24}, "the free molecule": {"bonded_neighbours_Å": {"Hf133": "12 C at 2.24 to 2.53", "C158": "H160 1.10, H161 1.10, H159 1.10, Hf133 2.24", "H160": "C158 1.10"}, "bader_charges_e": {"Hf133": 2.17, "C158": -0.46, "H160": -0.03}, "homo_lumo_gap_eV": {"r²SCAN+rVV10": 4.42}}, "the bound molecule": {"bonded_neighbours_Å": {"H160": "C158 1.11, Hf133 2.12"}, "bader_charges_e": {"Ru88": 1.5, "Hf133": 2.16, "C158": -0.36, "H160": -0.03, "sum over the atoms from the gas": 0.54}, "moments_muB": {"cell": -0.74, "Ru88": -0.01, "Hf133": 0.0, "C158": 0.0, "H160": 0.0}, "work_function_eV": 4.24, "dipole_e_Å": 0.9}}, "vibrations": {"method": "r²SCAN+rVV10, harmonic, with imaginary wavenumbers written as negative", "moving_atoms": "C12H18HfO2", "zero_point_energy_less_the_reactants_eV": 0.11, "wavenumbers_per_cm": [3737, 3560, 3242, 3240, 3234, 3230, 3228, 3217, 3213, 3209, 3204, 3195, 3136, 3086, 3060, 3006, 2984, 2826, 1469, 1466, 1463, 1462, 1435, 1427, 1417, 1396, 1394, 1391, 1387, 1378, 1287, 1279, 1172, 1150, 1148, 1141, 1091, 1085, 1084, 1075, 1056, 1039, 1036, 1032, 1026, 988, 951, 936, 928, 917, 867, 861, 859, 859, 855, 849, 841, 836, 831, 825, 818, 805, 780, 675, 662, 627, 625, 621, 618, 532, 522, 489, 468, 422, 362, 348, 335, 313, 307, 305, 296, 272, 267, 254, 249, 243, 234, 209, 191, 155, 147, 104, 77, 57, 46, 40, 27, 22, 19]}}, "notes_on_the_binding": ["In optB88-vdW the atoms' moments differ much from r²SCAN+rVV10's in the surface alone and the bound molecule.", "In rev-vdW-DF2 the atoms' moments differ much from r²SCAN+rVV10's in the surface alone and the bound molecule.", "In RPBE the atoms' moments differ much from r²SCAN+rVV10's in the surface alone and the bound molecule."], "reactions": [{"sort": "exchange of its C₅H₅ with the face's O–H", "equation": "O–H* + HfCp₂Me₂ → O–Hf(C₅H₅)Me₂* + CpH", "reacting_bonds": {"where_the_path's_search_began": "at an OH bonded to one Ru, with the proton of a neighbour, an OH bonded to two Ru", "bonds_to_form": ["H126–C134", "Hf133–O124"], "bonds_to_break": ["O123–H126"], "bonds_free_to_break_or_stay": ["Hf133–C134", "Hf133–C135", "Hf133–C136", "Hf133–C137", "Hf133–C138"]}, "outcome": "One saddle was found on the path.", "doubts": ["Some of these results are doubtful; see the notes after them."], "values": [{"quantity": "barrier, from the bound molecule to the highest saddle", "eV": {"r²SCAN+rVV10": 0.97, "optB88-vdW": 0.58, "rev-vdW-DF2": 0.63, "RPBE": 0.51}, "agreement": "The slab's 3 methods with dispersion span 0.39 eV, or 40% of r²SCAN+rVV10's value."}, {"quantity": "energy of the highest saddle, from the reactants apart", "eV": {"r²SCAN+rVV10": -0.73, "optB88-vdW": -1.03, "rev-vdW-DF2": -0.68, "RPBE": 0.93}, "agreement": "The slab's 3 methods with dispersion agree on the sign, and span 0.35 eV, or 48% of r²SCAN+rVV10's value. RPBE, without dispersion, has the opposite sign to r²SCAN+rVV10."}, {"quantity": "reaction energy with all the products on the surface, from the reactants apart", "eV": {"r²SCAN+rVV10": -1.62, "optB88-vdW": -1.77, "rev-vdW-DF2": -1.33, "RPBE": 0.06}, "agreement": "The slab's 3 methods with dispersion agree on the sign, and span 0.44 eV, or 27% of r²SCAN+rVV10's value. RPBE, without dispersion, has the opposite sign to r²SCAN+rVV10."}, {"quantity": "reaction energy with the by-product in the gas, from the reactants apart", "eV": {"r²SCAN+rVV10": -0.92, "optB88-vdW": -0.93, "rev-vdW-DF2": -0.65, "RPBE": -0.03}, "agreement": "The slab's 3 methods with dispersion agree on the sign, and span 0.28 eV, or 30% of r²SCAN+rVV10's value."}, {"quantity": "desorption energy of the by-product, which includes the surface's relaxation afterwards, with no barrier searched for", "eV": {"r²SCAN+rVV10": 0.7, "optB88-vdW": 0.84, "rev-vdW-DF2": 0.68, "RPBE": -0.09}, "agreement": "The slab's 3 methods with dispersion agree on the sign, and span 0.16 eV, or 23% of r²SCAN+rVV10's value. RPBE, without dispersion, has the opposite sign to r²SCAN+rVV10."}], "notes": ["In optB88-vdW the atoms' moments differ much from r²SCAN+rVV10's in the surface before the step, the path's start, the saddle, the path's end and the surface after the step.", "In rev-vdW-DF2 the atoms' moments differ much from r²SCAN+rVV10's in the surface before the step, the path's start, the saddle, the path's end and the surface after the step.", "In RPBE the atoms' moments differ much from r²SCAN+rVV10's in the surface before the step, the path's start, the saddle, the path's end and the surface after the step."], "states": [{"state": "the saddle", "is": "a saddle", "energy_eV": -0.73, "lengths_Å": {"H126–C134": 1.34, "Hf133–O124": 2.17, "O123–H126": 1.27, "Hf133–C134": 4.57, "Hf133–C135": 4.45, "Hf133–C136": 5.74, "Hf133–C137": 6.54, "Hf133–C138": 5.97}, "angles_deg": {"O123–H126–C134": 174, "Hf133–C134–H126": 60, "C134–Hf133–O124": 62, "C135–Hf133–O124": 58, "C136–Hf133–O124": 53, "C137–Hf133–O124": 53, "C138–Hf133–O124": 58}, "imaginary_wavenumber_per_cm": 1420, "bonded_neighbours_Å": {"O123": "Ru106 1.96, Ru100 1.97", "O124": "H125 0.98, Ru100 1.99, Hf133 2.17", "H126": "C134 1.34"}, "bader_charges_e": {"O123": -0.94, "O124": -1.17, "H126": 0.42, "Hf133": 2.37, "C134": -0.16, "C135": -0.04, "C136": -0.08, "C137": -0.03, "C138": -0.02}, "moments_muB": {"cell": -1.31, "O123": -0.05, "O124": -0.04, "H126": 0.0, "Hf133": 0.0, "C134": -0.02, "C135": -0.19, "C136": 0.0, "C137": -0.11, "C138": -0.12}, "work_function_eV": 5.44, "dipole_e_Å": -0.15}, {"state": "the path's end", "is": "a minimum", "energy_eV": -1.62, "lengths_Å": {"H126–C134": 1.1, "Hf133–O124": 2.14, "O123–H126": 2.74, "Hf133–C134": 5.8, "Hf133–C135": 5.71, "Hf133–C136": 6.58, "Hf133–C137": 6.11, "Hf133–C138": 7.2}, "bonded_neighbours_Å": {"O123": "Ru106 1.83, Ru100 1.94", "H126": "C134 1.10", "C134": "H139 1.10, H126 1.10, C138 1.49, C135 1.50"}, "bader_charges_e": {"O123": -0.81, "O124": -1.17, "H126": 0.05, "Hf133": 2.37, "C134": 0.01, "C135": -0.09, "C136": -0.05, "C137": -0.02, "C138": -0.03}, "moments_muB": {"cell": -2.17, "O123": 0.26, "O124": -0.03, "H126": 0.0, "Hf133": 0.0, "C134": 0.0, "C135": 0.0, "C136": 0.0, "C137": 0.0, "C138": 0.0}, "work_function_eV": 5.47, "dipole_e_Å": -0.18}, {"state": "the surface after the step", "is": "a minimum", "lengths_Å": {"Hf133–O124": 2.15}, "bonded_neighbours_Å": {"O123": "Ru106 1.83, Ru100 1.95", "O124": "H125 0.98, Ru100 1.98, Hf133 2.15"}, "bader_charges_e": {"O123": -0.8, "O124": -1.17, "Hf133": 2.37}, "moments_muB": {"cell": -2.2, "O123": 0.27, "O124": -0.03, "Hf133": -0.01}, "work_function_eV": 5.57, "cell's_moment_by_method_muB": {"r²SCAN+rVV10": 2.2, "rev-vdW-DF2": 0.4, "optB88-vdW": 0.5, "RPBE": 0.6}, "dipole_e_Å": -0.27}], "notes_on_the_results": {"doubts": ["At the path's start Hf133–C134, Hf133–C135, Hf133–C136, Hf133–C137 and Hf133–C138 parted already. No saddle was located for that, and one may lie higher.", "The single point of the saddle has a force of 0.14 eV/Å, where the run that made its structure had 0.02.", "The single point of the path's end has a force of 0.27 eV/Å, where the run that made its structure had 0.03."]}}], "other_sorts_that_were_searched": [{"sort": "a reaction in which its Hf–C bond parts", "equation": "HfCp₂Me₂ → HfC₁₁H₁₃* + CH₃*", "outcome": "DFT followed it, but its top, its product or its rate was unsound, so its values are left out. As calculated it wasn't clearly faster than those that are given, though it might be."}, {"sort": "exchange of its Me with the face's O–H", "equation": "O–H* + HfCp₂Me₂ → O–Hf(C₅H₅)₂Me* + CH₄", "outcome": "The potential ranked it behind those above, so DFT didn't follow it."}, {"sort": "scission of one of its C–H bonds", "equation": "HfCp₂Me₂ → C₁₂H₁₅Hf* + H*, by C–H scission", "outcome": "The potential ranked it behind those above, so DFT didn't follow it."}, {"sort": "scission of its Hf–C₅H₅ bond", "equation": "HfCp₂Me₂ → Hf(C₅H₅)Me₂* + C₅H₅*", "outcome": "The potential ranked it behind those above, so DFT didn't follow it."}], "rates": {"about": "Rates are by transition-state theory, from each named method's energies on r²SCAN+rVV10's structures, with a value for each temperature. The spread is the range of the methods' logarithms. rev-vdW-DF2 and optB88-vdW are close kin, so their agreement shows little. Gases are ideal, with their translation, rigid rotation, symmetry number and spin. Calculated vibrations are r²SCAN+rVV10's harmonic ones, of the whole molecule and of the surface's light atoms that it engages. A small imaginary one counts as real, and any under 50 cm⁻¹ is raised to that. Estimated vibrations come from a rule of ours, which turns a gas's rigid motions into soft vibrations and is fitted to calculated ones, so their prefactors are only typical ones. On 919 calculated states, most of them outside that fit, it misses the free energy's thermal part by 12% on average (about 13-fold in a rate at 280 °C), and by far more with bulky ligands, so it's shifted to match a like calculated state where there is one. Every site is taken to cover 0.2 nm², to match the calculated one, to ignore its neighbours and to trap each molecule that strikes it while it's empty. Desorption follows from that by detailed balance. “At once” marks a constant over kT/h, about 10¹³ s⁻¹, where this theory fails and no spread is given. A reaction's rate is how fast an unreacted site is converted for good, if that were its only reaction. A product can fall back until its by-product leaves, or until a further step uses it up, which is assumed to take a second. Only the time that a site spends unreacted is counted, so a rate can exceed that step's. The rate includes the wait for a molecule, so it can't exceed the collisions, and methods that all reach that limit may still differ on the barrier. Tunnelling, other conformers and a weakly bound molecule's free gliding are left out, so the spread isn't the whole error. These are single steps on an ideal face, and not rates of growth.", "celsius": [150, 250, 350, 450], "gas_pressure_Pa": 10, "log10_collisions_with_a_site_per_second": [4.1, 4.1, 4.1, 4.0], "the_whole_molecule": {"vibrations": "calculated", "entropy_of_adsorption_J_per_mol_K_at_250_C_and_1_bar": -217, "desorption": {"log10_prefactor_per_second_at_250_C": 19.2, "log10_rate_constant_per_second": {"r²SCAN+rVV10": [0.6, 4.2, 6.6, 8.3], "rev-vdW-DF2": [5.4, 8.0, 9.8, 11.1], "optB88-vdW": [1.8, 5.1, 7.4, 9.0], "spread": [4.8, 3.8, 3.2, 2.8]}}, "log10_share_of_sites_taken_if_it_did_not_react": {"r²SCAN+rVV10": [0.0, -0.4, -2.5, -4.3], "rev-vdW-DF2": [-1.2, -3.9, -5.7, -7.1], "optB88-vdW": [0.0, -1.1, -3.3, -4.9], "spread": [1.2, 3.5, 3.2, 2.8]}}, "reactions": [{"equation": "O–H* + HfCp₂Me₂ → O–Hf(C₅H₅)Me₂* + CpH", "vibrations": "calculated", "over_its_transition_state_from_the_bound_molecule": {"log10_prefactor_per_second_at_250_C": 14.7, "log10_rate_constant_per_second": {"r²SCAN+rVV10": [5.7, 7.4, 8.6, 9.4], "rev-vdW-DF2": [9.8, 10.7, 11.4, 11.8], "optB88-vdW": [10.3, 11.2, 11.7, 12.2], "spread": [4.6, 3.8, 3.1, 2.8]}}, "log10_reverse_rate_constant_per_second": {"r²SCAN+rVV10": [2.6, 4.3, 5.5, 6.4], "rev-vdW-DF2": [5.4, 6.6, 7.4, 8.0], "optB88-vdW": [4.3, 5.7, 6.7, 7.4], "spread": [2.8, 2.3, 1.9, 1.6]}, "desorption_of_its_by_product": {"log10_prefactor_per_second_at_250_C": 16.0, "log10_rate_constant_per_second": {"r²SCAN+rVV10": [8.9, 10.3, 11.2, 11.8], "rev-vdW-DF2": [9.1, 10.4, 11.3, 11.9], "optB88-vdW": [7.3, 9.0, 10.1, 10.9], "spread": [1.8, 1.4, 1.2, 1.0]}}, "log10_chance_that_a_colliding_molecule_reacts_before_it_leaves": {"r²SCAN+rVV10": [0.0, 0.0, 0.0, 0.0], "rev-vdW-DF2": [0.0, 0.0, 0.0, -0.1], "optB88-vdW": [0.0, 0.0, 0.0, 0.0], "spread": [0.0, 0.0, 0.0, 0.1]}, "log10_rate_per_site_per_second_if_it_were_the_only_reaction": {"r²SCAN+rVV10": [4.1, 4.1, 4.1, 4.0], "rev-vdW-DF2": [4.1, 4.1, 4.0, 4.0], "optB88-vdW": [4.1, 4.1, 4.1, 4.0], "spread": [0.0, 0.0, 0.1, 0.0]}}]}, "notes_on_the_results": {"doubts": ["This is one patch of 1.6 nm², whose sites differ from each other and from other patches', and it has many forms of much the same energy. Its thickness and oxygen content were set, and not calculated. In r²SCAN+rVV10 some of its Ru have weak moments, which weren't checked against a measurement.", "The search for poses also met a reacted state (HfCp₂Me₂ → HfC₁₁H₁₃* + CH₃*) at about -2.8 eV in r²SCAN+rVV10, below the bound molecule and every product on the surface that is given. No path to it is given, so the molecule may be held more firmly than these values and rates suggest."]}, "run_times": ["placing of the adsorbate's starts, by geometry alone: 6 s on 4 vCPUs (Intel Xeon).", "relaxations with a learned potential, and not DFT, 2 runs (161 atoms): 2 to 53 s each on one shared H100.", "anneals by molecular dynamics, and relaxations with a learned potential, and not DFT, 4 runs (150 to 161 atoms): 29 to 79 s each on one shared H100.", "search for poses with the learned potential PET-MAD-S 1.6.0 and D3 (161 atoms): 1,585 s on 16 vCPUs (AMD EPYC).", "search for poses with the learned potential PET-OMat-S 1.0.0 and D3 (161 atoms): 1,472 s on 16 vCPUs (AMD EPYC).", "a run of the DFT code that needed more memory, 80 runs (132 to 161 atoms): 1,072 to 4,897 s each on 16 vCPUs (AMD EPYC, Intel Xeon).", "r²SCAN+rVV10 relaxation, with the learned potential PET-MAD choosing the steps, 10 runs (132 to 161 atoms): 624 to 2,621 s each on 32 vCPUs (AMD EPYC, Intel Xeon).", "r²SCAN+rVV10 single point, with a search for lower electronic states, 21 runs (132 to 161 atoms): 966 to 6,015 s each on 16 vCPUs (AMD EPYC, Intel Xeon).", "r²SCAN+rVV10 relaxation of a molecule in the DFT code, with the learned potential PET-MAD choosing the steps (29 atoms): 43 s on 16 vCPUs (AMD EPYC).", "r²SCAN+rVV10 single point of a molecule in the DFT code, with a search for lower electronic states (29 atoms): 41 s on 16 vCPUs (AMD EPYC).", "r²SCAN+rVV10 relaxation, with the learned potential PET-MAD choosing the steps, 6 runs (132 to 161 atoms): 79 to 133 s each on one H100.", "search for the step's paths with the learned potential PET-MAD and D3(BJ), 5 runs (161 atoms): 3,494 to 9,237 s each on 32 vCPUs (AMD EPYC, Intel Xeon).", "r²SCAN+rVV10 search for saddles and their ends in the DFT code, with the learned potential PET-MAD choosing the steps, 8 runs (161 atoms): 13,640 to 58,762 s each on 32 vCPUs (AMD EPYC, Intel Xeon).", "rev-vdW-DF2 single point of a molecule in the DFT code, with a search for lower electronic states (29 atoms): 24 s on 16 vCPUs (AMD EPYC).", "optB88-vdW single point of a molecule in the DFT code, with a search for lower electronic states (29 atoms): 30 s on 16 vCPUs (AMD EPYC).", "RPBE single point of a molecule in the DFT code, with a search for lower electronic states (29 atoms): 50 s on 16 vCPUs (Intel Xeon).", "rev-vdW-DF2 single point, with a search for lower electronic states, 3 runs (132 to 161 atoms): 552 to 862 s each on 16 vCPUs (AMD EPYC, Intel Xeon).", "optB88-vdW single point, with a search for lower electronic states, 3 runs (132 to 161 atoms): 803 to 1,218 s each on 16 vCPUs (AMD EPYC, Intel Xeon).", "RPBE single point, with a search for lower electronic states, 3 runs (132 to 161 atoms): 773 to 1,220 s each on 16 vCPUs (AMD EPYC, Intel Xeon).", "rev-vdW-DF2 single points on 5 structures in the DFT code, with a search for lower electronic states (161 atoms): 6,543 s on 16 vCPUs (Intel Xeon).", "optB88-vdW single points on 5 structures in the DFT code, with a search for lower electronic states (161 atoms): 4,682 s on 16 vCPUs (AMD EPYC).", "RPBE single points on 5 structures in the DFT code, with a search for lower electronic states (161 atoms): 4,754 s on 16 vCPUs (AMD EPYC).", "r²SCAN+rVV10 relaxation of a molecule in the DFT code, with the learned potential PET-MAD choosing the steps (11 atoms): 26 s on 8 vCPUs (Intel Xeon).", "r²SCAN+rVV10 single point of a molecule in the DFT code, with a search for lower electronic states (11 atoms): 44 s on 8 vCPUs (Intel Xeon).", "rev-vdW-DF2 single point of a molecule in the DFT code, with a search for lower electronic states (11 atoms): 31 s on 8 vCPUs (AMD EPYC).", "optB88-vdW single point of a molecule in the DFT code, with a search for lower electronic states (11 atoms): 31 s on 8 vCPUs (AMD EPYC).", "RPBE single point of a molecule in the DFT code, with a search for lower electronic states (11 atoms): 19 s on 8 vCPUs (AMD EPYC).", "rev-vdW-DF2 single points on 4 structures in the DFT code, with a search for lower electronic states (161 atoms): 9,623 s on 16 vCPUs (Intel Xeon).", "optB88-vdW single points on 4 structures in the DFT code, with a search for lower electronic states (161 atoms): 9,298 s on 16 vCPUs (Intel Xeon).", "RPBE single points on 4 structures in the DFT code, with a search for lower electronic states (161 atoms): 5,145 s on 16 vCPUs (Intel Xeon).", "r²SCAN+rVV10 search near a path's top in the DFT code, with the learned potential PET-MAD choosing the steps (161 atoms): 792 s on 32 vCPUs (AMD EPYC).", "r²SCAN+rVV10 force constants by finite differences in the DFT code, 58 runs (132 to 161 atoms): 1,163 to 4,055 s each on 32 vCPUs (AMD EPYC, Intel Xeon).", "r²SCAN+rVV10 force constants by finite differences in the DFT code, 2 runs (29 to 150 atoms): 1,539 to 2,330 s each on 16 vCPUs (AMD EPYC).", "r²SCAN+rVV10 force constants by finite differences in the DFT code (11 atoms): 413 s on 8 vCPUs (Intel Xeon)."]}